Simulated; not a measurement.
{"formula": "Cd5ZnBr12", "space_group": "C2/m", "property": "orbital make-up of the electronic states", "method": {"name": "r²SCAN+rVV10, with Löwdin's projections of the states", "program": "our DFT code", "known_error": "In our tests on 61 crystals, our DFT code and VASP agreed within 0.05 eV on a centre and 1 point on a share nine times in ten, but another choice of orbitals often changes a share by 10 to 60% of itself, and typically moves a centre by 0.1 eV, or by 0.3 for an early metal's d and 0.7 for a metal's p."}, "notes": ["Our DFT code projects the states on free atoms' orbitals, made orthogonal by Löwdin's method, and our own script averages over energy, so counts and shares are approximate.", "A shell's centre is the mean energy of the middle 80% of its filled states, over all its element's atoms, and its marks are the means around their 10% and 90% points. Its count includes its share of the bonds, so a formally empty shell has one too.", "In our tests against measurement (in arXiv:1505.05245 and arXiv:2007.11150), r²SCAN put the d states of Zn and Cd 1.6 to 3.2 eV too high.", "Energies are from the valence-band top, and states are counted down to −17 eV. A shell may have gaps between its marks, so its centre is a mean and needn't be a level. Weight in a distant band can pull a mark far out, and the centre too.", "The shares of the highest filled and the lowest empty state are means over any states that are degenerate with them. Those within 0.3 eV can differ, since a flatter band nearby can outweigh that state.", "These states are calculated without spin–orbit coupling, which would split Br 4p.", "The remaining notes are on the crystal's structure and ground state.", "The gap of a halide in r²SCAN+rVV10 is typically 25 to 35% too narrow, by our tests."], "caution": "Some of these results are doubtful; see the notes after them.", "structure": {"cell": {"a": 6.823, "b": 11.818, "c": 12.752, "beta": 100.27}, "sites": [["Cd", "2a", 0, 0, 0], ["Cd", "4g", 0, 0.3329, 0], ["Cd", "4h", 0, 0.1667, 0.5], ["Zn", "2d", 0, 0.5, 0.5], ["Br", "4i", 0.2235, 0, 0.6208], ["Br", "4i", 0.3749, 0, 0.1256], ["Br", "8j", 0.1986, 0.3416, 0.6207], ["Br", "8j", 0.1243, 0.1668, 0.8731]], "relaxed_in": "r²SCAN+rVV10", "starting_structure": "a calculated one from the Alexandria database"}, "values": {"filled_shells": {"Cd 4d": {"electrons_per_atom": 10.0, "centre_eV": -6.99, "lower_mark_eV": -7.2, "upper_mark_eV": -6.8}, "Zn 3d": {"electrons_per_atom": 10.0, "centre_eV": -5.38, "lower_mark_eV": -5.5, "upper_mark_eV": -5.1}, "Br 4p": {"electrons_per_atom": 5.6, "centre_eV": -1.43, "lower_mark_eV": -3.4, "upper_mark_eV": -0.2}}, "shares_within_0.3_eV_of_the_valence_band_top_percent": {"Br 4p": 96, "Cd 4d": 3, "Zn 3d": 1, "the rest": 1}, "shares_within_0.3_eV_of_the_conduction_band_bottom_percent": {"Br 4p": 23, "the rest": 77}, "shares_of_the_highest_filled_state_percent": {"Br 4p": 96, "Cd 4d": 4}, "shares_of_the_lowest_empty_state_percent": {"Br 4p": 20, "the rest": 80}}, "ground_state": {"method": "r²SCAN+rVV10", "program": "our DFT code", "energy_above_hull_meV_per_atom": 11, "magnetic_order": "none"}, "notes_on_the_results": {"notes": ["The rest of the states lies in shells that aren't named, such as most elements' outer s, or in no orbital, as between the atoms. At the conduction-band bottom it is so large that the named shells are a poor description. Most metals' empty p shells aren't projected on, so their neighbours' counts and shares take in part of that weight."]}, "run_times": {"this_property": ["Our DFT code, r²SCAN+rVV10 single point with density of states (18 atoms, 75 k-points, 500-point k-mesh for the density of states): 86 s on 16 vCPUs (Intel Xeon)."]}}